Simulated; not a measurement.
{"formula": "Pd3AgAu4", "space_group": "C2/m", "property": "orbital make-up of the electronic states", "method": {"name": "r²SCAN, with Löwdin's projections of the states", "program": "our DFT code", "known_error": "In our tests on 61 crystals, our DFT code and VASP agreed within 0.05 eV on a centre and 1 point on a share nine times in ten, but another choice of orbitals often changes a share by 10 to 60% of itself, and typically moves a centre by 0.1 eV, or by 0.3 for an early metal's d and 0.7 for a metal's p."}, "notes": ["Our DFT code projects the states on free atoms' orbitals, made orthogonal by Löwdin's method, and our own script averages over energy, so counts and shares are approximate.", "A shell's centre is the mean energy of the middle 80% of its filled states, over all its element's atoms, and its marks are the means around their 10% and 90% points. Its count includes its share of the bonds, so a formally empty shell has one too.", "Energies are from the Fermi level, and states are counted down to −12 eV. A shell may have gaps between its marks, so its centre is a mean and needn't be a level. Weight in a distant band can pull a mark far out, and the centre too.", "Densities of states are of both spins, and are converged to about 5%, except beside narrow peaks and in dips. Those at the Fermi level are averaged over about 0.1 eV, so beside a steep edge they take in its tail.", "The rest of the states lies in shells that aren't named, such as most elements' outer s, or in no orbital, as between the atoms. Most metals' empty p shells aren't projected on, so their neighbours' counts and shares take in part of that weight.", "These states are calculated without spin–orbit coupling, which would split Au 5d."], "caution": "The crystal's structure or ground state is in some doubt; see the notes after the results.", "values": {"filled_shells": {"Pd 4d": {"electrons_per_atom": 9.5, "centre_eV": -1.99, "lower_mark_eV": -4.6, "upper_mark_eV": -0.6}, "Ag 4d": {"electrons_per_atom": 9.8, "centre_eV": -4.16, "lower_mark_eV": -5.4, "upper_mark_eV": -2.1}, "Au 5d": {"electrons_per_atom": 9.7, "centre_eV": -4.12, "lower_mark_eV": -6.0, "upper_mark_eV": -1.7}}, "states_at_the_fermi_level_per_eV_per_atom": 0.33, "mean_states_per_eV_per_atom_in_ranges_from_the_fermi_level": {"−1.5 to 0 eV": 1.39, "−0.3 to 0 eV": 0.45, "0 to 0.3 eV": 0.28, "0 to 1.5 eV": 0.27}, "shares_at_the_fermi_level_percent": {"Pd 4d": 49, "Au 5d": 14, "Ag 4d": 2, "the rest": 35}, "states_at_the_fermi_level_per_eV_per_atom_of_its_element": {"Pd 4d": 0.44, "Ag 4d": 0.049, "Au 5d": 0.096}}, "structure": {"cell": {"a": 18.664, "b": 2.879, "c": 4.912, "beta": 93.9}, "sites": [["Pd", "2a", 0, 0, 0], ["Pd", "4i", 0.1248, 0, 0.379], ["Ag", "2d", 0, 0.5, 0.5], ["Au", "4i", 0.2504, 0, 0.7489], ["Au", "4i", 0.3781, 0, 0.1203]], "relaxed_in": "r²SCAN", "starting_structure": "a calculated one from the Alexandria database"}, "ground_state": {"method": "r²SCAN", "program": "our DFT code", "energy_above_hull_meV_per_atom": 31, "magnetic_order": "none"}, "notes_on_the_results": {"notes": ["Within 1.5 eV of the Fermi level the density of states, per eV and atom and averaged over about 0.1 eV, is highest (1.94) at −1.30 eV. Within 1.5 eV of the Fermi level it is lowest (0.24) at +1.15 eV.", "The remaining notes are on the crystal's structure and ground state.", "Another structure of this formula, one from OQMD in space group I4/mmm, lies 26 meV per atom below the crystal."]}, "run_times": {"this_property": ["Our DFT code, r²SCAN single point with density of states (8 atoms, 1,008 k-points, 7,406-point k-mesh for the density of states): 2.7 min on 16 vCPUs (Intel Xeon)."]}}